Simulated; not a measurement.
{"film": "amorphous Ga–Zn oxide (Ga:Zn = 5:1)", "defect": "none", "method": "Plane-wave PAW DFT in VASP 6.6.1, with the potentials In_d, Ga_d_GW, Zn, O and H, at 450 eV, in a periodic amorphous cell of about 72 metal atoms, made self-consistent at the one k-point (¼, ¼, ¼). Each run begins with a rough one in PBEsol, which in a charged cell gives a BRMIX warning, as it starts from neutral atoms. Every run is a single point at a structure that r²SCAN relaxed in our DFT code, in a cell that a learned potential had quenched. r²SCAN and LAK are meta-GGAs, and HSE06 is a screened hybrid. A quadrupole coupling, as NMR sees it, is C_Q = eQV_zz/h, where V_zz is the largest principal value in size of the electric field gradient at the nucleus, with the atoms at rest and no spin. η is that tensor's asymmetry, from 0 to 1, and near 1 the sign of C_Q means little. Q is 2.85783 for ²H, −25.58 for ¹⁷O, 772 for ¹¹⁵In, 107 for ⁷¹Ga and 122 for ⁶⁷Zn, in mb (Pyykkö, Mol. Phys. 116, 1328, 2018), the last good to 8%. The cores are frozen, so their polarisation is left out. Semicore r²SCAN frees the s and p shells under the metals' d shells, with their _sv_GW potentials at 520 eV. In, Ga and Zn count as bonded to O within 2.65, 2.35 and 2.5 Å, and to H within 2.45, 2.2 and 2.25, and H to O within 1.3.", "film's_making": "The film is modelled by 8 cubic, periodic and stoichiometric cells of 174 atoms, with no surface and no hydrogen of their own. A learned potential cooled each from a melt, at 10 K/ps from 1,900 to 700 K, at no pressure. r²SCAN relaxed the cells to zero pressure, though a cube keeps a shear stress of about 1 GPa, and aged them: it put a vacancy (neutral, and +2) or a proton at each O, or a hydride beside each metal atom, relaxed, undid that and relaxed again, and kept any form that was over 0.04 eV lower with no O–O or metal–metal bond. A wider search can still find lower ones. A sputtered or ALD film isn't made so, and its structure may differ.", "known_errors": "Against PySCF's r²SCAN with all electrons in 11 small molecules, the gradients at In, Ga and Zn were on average 10 to 12% too small with the usual potentials, and 2 to 4% with semicore ones, which free the next s and p shells. With either they were about 4% too small at O, and 3% too large at H. In four cells of amorphous InGaZnO₄, semicore potentials raised In's by 10%, Ga's by 9% and Zn's by 4%. No value here is corrected for that. In five defects' cells with the usual potentials, a cutoff of 600 eV or four k-points moved an element's in r²SCAN by under 1% on average. No larger cell was tried, and no second code has repeated a film.", "lab_check": "Against seven measured couplings of Zn, Ga and O in crystalline oxides and hydroxides, r²SCAN's median miss was 20%, which misses our bar of 15%, LAK's 20% and HSE06's 18%. r²SCAN's were 20 to 26% too small at three Ga, 43% at the one Zn, and up to 17% too large at three O. With semicore potentials, which we tried afterwards, its median miss was 18%. We found none at In or H, or in a film.", "summary_of": "Quadrupole couplings", "density_g/cm³": 5.2, "cells": 8, "the mean size of ¹⁷O's C_Q over a cell's atoms, in MHz": {"values": 8, "mean": {"r²SCAN": 4.94, "LAK": 4.64, "HSE06": 5.11, "semicore r²SCAN": 4.96}, "standard_deviation": {"r²SCAN": 0.17, "LAK": 0.16, "HSE06": 0.17, "semicore r²SCAN": 0.17}, "least": {"r²SCAN": 4.76, "LAK": 4.47, "HSE06": 4.93, "semicore r²SCAN": 4.78}, "most": {"r²SCAN": 5.22, "LAK": 4.9, "HSE06": 5.39, "semicore r²SCAN": 5.24}}, "the mean size of ⁶⁷Zn's C_Q over a cell's atoms, in MHz": {"values": 8, "mean": {"r²SCAN": 20.8, "LAK": 21.1, "HSE06": 21.2, "semicore r²SCAN": 21.6}, "standard_deviation": {"r²SCAN": 2.3, "LAK": 2.3, "HSE06": 2.3, "semicore r²SCAN": 2.3}, "least": {"r²SCAN": 17.8, "LAK": 18.1, "HSE06": 18.3, "semicore r²SCAN": 18.4}, "most": {"r²SCAN": 23.5, "LAK": 24.0, "HSE06": 23.9, "semicore r²SCAN": 24.4}}, "the mean size of ⁷¹Ga's C_Q over a cell's atoms, in MHz": {"values": 8, "mean": {"r²SCAN": 16.4, "LAK": 16.5, "HSE06": 17.0, "semicore r²SCAN": 17.9}, "standard_deviation": {"r²SCAN": 0.8, "LAK": 0.8, "HSE06": 0.8, "semicore r²SCAN": 0.9}, "least": {"r²SCAN": 15.3, "LAK": 15.3, "HSE06": 15.8, "semicore r²SCAN": 16.6}, "most": {"r²SCAN": 17.8, "LAK": 17.8, "HSE06": 18.4, "semicore r²SCAN": 19.3}}}